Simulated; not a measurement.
{"formula": "RbNaCdSe2", "space_group": "P3m1", "property": "refractive index and optical absorption", "method": {"name": "r²SCAN+rVV10 by independent particles, moved to HSE06's gap, without excitons, local fields, phonons or spin–orbit coupling", "program": "dft", "known_error": "In our tests on 54 crystals with direct gaps over 1.2 eV, it missed the refractive index measured below the gap by 3% on average, while Abbe numbers were about a quarter too high, and absorption near the edge was often only half the measured."}, "notes": ["The onsets share the error of HSE06's gap. In our tests on 150 semiconductors to which it gave 1 to 4 eV, HSE06 missed the measured gap by 0.3 eV on average, and was up to about 1 eV too narrow in ionic ones.", "The remaining notes are on the crystal's structure and ground state.", "The gap in r²SCAN+rVV10 is typically 20 to 30% too narrow, by our tests."], "caution": "Some of these results are doubtful; see the notes after them.", "values": {"refractive_index_at_long_wavelengths": 2.18, "electronic_permittivity": 4.76, "refractive_index_at_589_nm": 2.38, "refractive_index_at_589_nm_by_polarisation": {"across c": 2.36, "along c": 2.42}, "birefringence_at_long_wavelengths": 0.006, "birefringence_at_589_nm": 0.06, "abbe_number": null, "onset_of_direct_absorption_at_1_per_μm_eV": 1.72, "onset_above_band_gap_eV": 0.08, "onset_of_direct_absorption_at_10_per_μm_eV": 2.99, "direct_absorption_at_589_nm_per_μm": 2.7, "efficiency_of_an_ideal_solar_cell_0.5_μm_thick_by_direct_absorption_percent": 25.7}, "structure": {"cell": {"a": 4.588, "c": 8.047}, "sites": [["Rb", "1a", 0, 0, 0], ["Na", "1b", "1/3", "2/3", 0.3537], ["Cd", "1c", "2/3", "1/3", 0.5979], ["Se", "1b", "1/3", "2/3", 0.7147], ["Se", "1c", "2/3", "1/3", 0.2703]], "relaxed_in": "r²SCAN+rVV10", "starting_structure": "a calculated one, made by putting other elements into a structure from the Materials Project or the Crystallography Open Database and relaxing it with the learned potential PET-OMat"}, "ground_state": {"method": "r²SCAN+rVV10", "program": "dft", "energy_above_hull_meV_per_atom": 36, "magnetic_order": "none"}, "notes_on_the_results": {"notes": ["Every transition is moved up by 0.52 eV, which makes the least direct gap 1.64 eV, as in HSE06. That is also its band gap.", "The transition across r²SCAN+rVV10's least direct gap, at Γ, is allowed: its Kane energy 2|p|²/m is 1.62 eV, as a mean over polarisations (2.4 across c and 0.00 along c). That is summed over the 2 transitions within about 0.03 eV of the lowest.", "Some polarisation reaches 1 per μm at 1.68 eV, and at 1.99 eV all of them do, a spread of 0.31 eV. By axis, it is first reached at 1.68 eV across c and 1.99 eV along c.", "Up to 9 eV, the mean ε₂, smoothed by 0.1 eV, has peaks of 6.6 at 5.1 eV, 6.7 at 5.9 eV and 6.2 at 6.7 eV.", "Light of 589 nm lies above the direct gap, so the index there is the real part of a complex one, which we haven't tested and which can change fast with the wavelength. The mean index rises by 0.1033 from 656 to 486 nm, for an Abbe number of 13.3, which doesn't count, since the crystal absorbs at or near those wavelengths.", "Sunlight (AM1.5G) offers 24.2 mA/cm² above the band gap of 1.64 eV, of which a film 500 nm thick on a mirror, with no reflection at its front, absorbs 20.8. With only the radiative loss of a perfect absorber with that gap, a film's efficiency would be 25.7%.", "Spin–orbit coupling, which is left out, narrows the least direct gap by 0.13 eV, and may move the onsets by as much.", "The remaining notes are on the crystal's structure and ground state.", "The crystal lies 36 meV per atom above another structure of this formula, one from our own calculations in space group C2/m."]}, "run_times": {"this_property": ["HSE06 single point (5 atoms, 144 k-points): 13 s on 16 vCPUs (Intel Xeon).", "r²SCAN+rVV10 single point with independent-particle optics (5 atoms, 144 k-points, 62 bands, k·p interpolation between the k-points): 35 s on 4 vCPUs (Intel Xeon).", "r²SCAN+rVV10 single point with independent-particle optics (5 atoms, 144 k-points, 1 k-point for the optics, 9 empty bands): 23 s on 4 vCPUs (Intel Xeon).", "Together these used 7.3 vCPU-minutes."]}}